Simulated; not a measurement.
{"material": "amorphous Al₇₆Y₁₂Zr₁₂ oxide", "nominal_atomic_percent": {"Al": 29.69, "O": 60.94, "Y": 4.69, "Zr": 4.69}, "how_its_cells_were_made": "The learned potential PET-MAD-S 1.6 cooled 6 melts of about 99 atoms (starting temperature 3200 to 3600 K) at 70 to 78 K/ps, with its pressure corrected to DFT's, to 45% of their starting temperature, and then to 300 K in a few ps. VASP, in r²SCAN+rVV10 without spin, then relaxed each glass's atoms and volume at 0 K. Springs kept the hot anions from pairing. So fast a quench leaves more disorder than a real glass has, and the composition may really crystallise or unmix.", "cell": "Number 6 of 6. One cell's values scatter about the glass's.", "atoms_in_the_cell": {"Al": 29, "O": 61, "Y": 5, "Zr": 5}, "structure": {"method": "A learned potential's quench, last relaxed in r²SCAN+rVV10 by our DFT code.", "cubic_cell_side_angstrom": 10.629, "positions_angstrom": {"Al": [[4.16, 1.73, 3.31], [2.25, 8.69, 0.86], [2.7, 4.14, 0.04], [5.77, 7.82, 2.46], [1.59, 6.32, 8.58], [2.39, 3.74, 3.16], [10.15, 6.66, 4.38], [2.5, 9.25, 8.87], [4.65, 10.48, 0.74], [0.62, 2.13, 9.84], [8.98, 0.12, 9.37], [5.71, 4.26, 9.97], [8.78, 8.43, 2.09], [2.01, 1.04, 1.84], [6.44, 10.13, 3.53], [5.87, 1.48, 5.31], [1.04, 9.28, 3.46], [7.6, 5.78, 1.02], [5.04, 4.73, 2.19], [4.19, 7.41, 7.12], [6.68, 6.87, 8.75], [2.65, 5.04, 5.98], [6.68, 2.35, 8.33], [8.72, 3.27, 10.37], [0.43, 0.18, 7.33], [8.17, 10.27, 6.52], [10.12, 8.36, 9.95], [9.31, 7.62, 7.43], [7.5, 7.51, 4.97]], "O": [[1.58, 1.45, 6.68], [3.56, 9.35, 10.49], [7.82, 10.01, 2.46], [3.96, 3.92, 6.2], [4.16, 3.54, 3.14], [8.06, 8.5, 6.35], [7.54, 3.65, 7.45], [9.46, 9.19, 8.37], [9.7, 0.4, 6.24], [1.53, 5.07, 7.32], [3.21, 8.88, 4.26], [9.69, 7.39, 0.82], [9.73, 3.56, 5.54], [1.85, 4.06, 1.58], [4.41, 4.34, 0.53], [7.03, 3.1, 9.96], [1.53, 9.45, 7.31], [6.23, 8.38, 4.08], [8.81, 7.65, 3.78], [0.94, 7.63, 4.1], [6.48, 3.13, 5.04], [0.65, 1.44, 0.87], [5.55, 0.57, 10.05], [7.65, 0.54, 8.16], [2.07, 5.0, 4.3], [8.21, 6.41, 8.13], [8.95, 4.69, 0.73], [2.11, 7.24, 1.8], [5.8, 1.15, 3.41], [9.91, 6.55, 6.1], [6.76, 4.67, 2.16], [10.22, 9.55, 2.53], [5.57, 1.49, 7.17], [10.6, 6.99, 8.71], [1.86, 5.53, 10.1], [9.32, 2.02, 3.15], [2.02, 9.93, 2.1], [3.76, 1.18, 1.61], [4.54, 9.06, 6.73], [4.65, 6.43, 2.66], [1.19, 8.88, 10.1], [3.45, 0.1, 8.23], [5.12, 3.6, 8.49], [10.13, 3.44, 9.32], [10.0, 5.32, 3.25], [6.52, 5.81, 10.19], [7.09, 5.79, 5.21], [5.46, 6.3, 7.58], [2.29, 2.75, 9.64], [1.21, 10.43, 4.72], [2.93, 7.51, 8.38], [2.05, 2.02, 3.37], [5.27, 9.45, 2.03], [4.03, 1.16, 5.09], [9.13, 9.69, 0.14], [6.98, 0.09, 5.3], [10.63, 0.79, 8.9], [8.8, 1.53, 0.0], [7.26, 7.39, 1.65], [6.27, 8.53, 8.98], [3.46, 6.59, 5.75]], "Y": [[3.4, 2.32, 7.7], [9.64, 4.67, 7.38], [8.29, 3.93, 3.87], [0.14, 1.8, 4.89], [0.32, 5.69, 1.26]], "Zr": [[2.9, 7.06, 3.76], [5.99, 4.53, 6.43], [2.91, 10.2, 5.86], [5.52, 10.21, 8.35], [9.3, 0.58, 1.74]]}}, "density": {"method": "The volume that VASP's r²SCAN+rVV10 gave after the learned potential's quench.", "known_error": "It was 4% from the measured density (root mean square) in 45 oxide glasses and dense films.", "g_per_cm3": 3.68}, "thermal_conductivity": {"method": "Calculated by the harmonic theory of Allen and Feldman, in r²SCAN+rVV10 without spin, by our plane-wave PAW DFT code. That relaxed the cell's atoms again at its volume, to 0.003 eV/Å, and found its force constants by perturbation theory, at 500 eV and Γ. They were interpolated to 4×4×4 wavevectors, with the long-ranged forces of the Born charges. A mode's diffusivity sums its couplings to the others by the heat flux, and we gave that sum's delta function a Gaussian's standard deviation of 1.4 meV, which is four spacings of the lower half of the modes. The modes have Bose–Einstein statistics, and the structure is frozen at every temperature. Anharmonicity, the long free paths of sound waves, any electrons' heat and a film's interfaces are left out.", "known_error": "It usually reads low, and it failed its check on films. For about 55 bulk oxide glasses at room temperature, it gave a median 0.8 of the measured value, and 0.65 to 1.1 for eight in ten. About a quarter of those were measured as diffusivities, which we multiplied by our own heat capacities. For 19 oxide and nitride films the median was 0.8 too, but that range was 0.5 to 1.6, and it predicted the changes between one laboratory's films no better than assuming none. In–Zn and In–Ga–Zn oxides read 0.45 to 0.75, and no oxide of Hf or Zr could be checked. Other temperatures are nearly unchecked, and the cold values can be much lower still, as Si₃N₄'s was at 100 K.", "at_300_k_w_per_m_k": 1.17, "along_x_y_and_z_at_300_k_w_per_m_k": [1.12, 1.15, 1.24], "by_temperature_w_per_m_k": {"100 K": 0.495, "150 K": 0.745, "200 K": 0.932, "250 K": 1.07, "300 K": 1.17, "400 K": 1.3, "500 K": 1.38, "600 K": 1.42}}, "dielectric_response": {"method": "Perturbation theory in r²SCAN+rVV10 by our DFT code, on a shifted 2×2×2 mesh, with the ions' part from the harmonic modes at Γ. One soft mode can dominate that part in a cell.", "known_error": "These weren't themselves checked against measurements. In 356 oxide cells both constants were a median 2% above those of a method in VASP, whose static constant erred by about 25% against measured oxides. That one was 1.6 to 1.8 times too high for five of nine films with much La or Zr, and only 0.4 to 0.6 of the four highest measured constants, those of Nb₂O₅, SrTa₂O₆, LaLuO₃ and a bismuth borate.", "electronic_dielectric_constant": 3.13, "static_dielectric_constant": 10.5, "mean_born_charges_e": {"Al": 2.76, "O": -1.99, "Y": 3.75, "Zr": 4.56}}, "run_times": ["r²SCAN+rVV10 relaxation, perturbation theory with a field and Allen–Feldman sums in our DFT code (100 atoms): 442 s on 16 vCPUs (AMD EPYC)."]}